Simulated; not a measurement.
{"formula": "Rb4NaPu3O12", "space_group": "Im-3m", "property": "magnetic ground state among collinear orders", "method": {"name": "r²SCAN", "program": "dft", "known_error": "On compounds of Ce, Yb and the actinides in our tests, it told rightly whether a magnet has a net moment or is an antiferromagnet in 29 of 41, and gave moments to 30 of 43 that have no magnetic order."}, "notes": ["The moments are spins alone, and a site's is that within a sphere whose radius is about 0.4 of its atom's shortest bond.", "A label such as O1 counts that element's sites, in the structure's order.", "The values with spin–orbit coupling rest on a further run, with no atom moved and the spins started along c. All the others leave it out. A small change in an actinide's spin doesn't show that the coupling matters little.", "A partly filled 5f shell has several states in r²SCAN, and a calculation can end in one that is up to 0.1 eV per atom above the lowest, with another gap and another ranking of the magnetic orders.", "The moments on plutonium are the spins alone, without the orbital moment, which opposes the spin and is usually as large or larger. The real moments on plutonium, and their order, may be quite different, or they may vanish.", "r²SCAN puts the filled 5f levels of plutonium too high and the empty ones too low, so the real gap may be much wider than r²SCAN's, as it was by 1.5 to 2 eV in our tests of three dioxides.", "With spin–orbit coupling a gap in r²SCAN is usually too narrow, so it needn't be nearer the real one than the gap without."], "caution": "Some of these results are doubtful; see the notes after them.", "values": {"magnetic_order": "ferrimagnetic", "kind_of_order_is_decided_in_this_method": true, "net_moment_μB_per_formula_unit": 3.0, "magnetisation_T": 0.11, "site_moments_μB": {"Pu": [1.8, -1.01], "O1": [0.03, -0.08], "O2": [0.04, -0.1]}, "with_spin_orbit": {"sizes_of_spin_moments_μB": {"Pu": {"from": 0.95, "to": 1.64}}, "net_spin_moment_μB_per_formula_unit": 2.74}, "without_it_on_the_same_k_points": {"sizes_of_spin_moments_μB": {"Pu": {"from": 1.01, "to": 1.8}}, "net_spin_moment_μB_per_formula_unit": 3.0}, "list_of_orders_from_another_structure_or_filling": [{"order": "the ground state's order (spins opposed in 2/3 of the Pu–Pu pairs at 4.32 Å and 2/3 at 6.11 Å)", "energy_meV_per_magnetic_atom": -3.0}, {"order": "spins opposed in 1/3 of the Pu–Pu pairs at 4.32 Å and half at 6.11 Å", "energy_meV_per_magnetic_atom": -1.2}, {"order": "parallel spins", "energy_meV_per_magnetic_atom": 0}, {"order": "spins opposed in all of the Pu–Pu pairs at 4.32 Å and none at 6.11 Å", "energy_meV_per_magnetic_atom": 4.4}]}, "structure": {"cell": {"a": 8.635}, "sites": [["Rb", "8c", 0.25, 0.25, 0.25], ["Na", "2a", 0, 0, 0], ["Pu", "6b", 0, 0.5, 0.5], ["O", "12d", 0.25, 0, 0.5], ["O", "12e", 0.2854, 0, 0]], "relaxed_in": "r²SCAN", "starting_structure": "a calculated one from the Alexandria database"}, "ground_state": {"method": "r²SCAN", "program": "dft", "energy_above_hull_meV_per_atom": 0}, "notes_on_the_results": {"notes": ["By their coarse meshes of k-points, the list's energies can be several meV off.", "The runs in the list of orders had another structure, spin state or filling of the orbitals than the ground state, so their energies don't measure the coupling of its spins.", "Spins are opposed in 2/3 of the Pu–Pu pairs at 4.32 Å and in 2/3 at 6.11 Å. The pairs that O bridges at over 140° are Pu–O–Pu at 4.32 Å (180°), 2/3 opposed.", "This is the lowest state found from 21 collinear starts. The list's distances and energies, per Pu, are from rougher runs with fewer k-points, on one structure close to the final one. With the two compared states relaxed and with the full k-points, this state lies 3.0 meV per Pu below parallel spins. The list leaves out further states, from +6.3 up.", "Parallel spins gain 71 meV per Pu on leaving the crystal's symmetry, under which the electrons share a degenerate level's orbitals equally. That comes from filling some of those orbitals rather than others, together with the distortion, and mostly from the filling if the atoms hardly move. The comparison of the orders allows for it.", "Spin–orbit coupling, which the search of orders leaves out, splits an f shell's levels by itself, so the real crystal may gain nothing by distorting.", "A distortion to a lower symmetry strains the crystal by up to 0.2% and shifts atoms by up to 0.08 Å, which is averaged out in the structure that is given. Before that averaging, 2/3 of Pu has 6 O (2 at 1.85, 2 at 2.16 and 2 at 2.24 Å) and 1/3 has 6 O (2 at 1.87 and 4 at 2.08 Å)."]}}